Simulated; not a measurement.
{"material": "amorphous Hf₀.₉Ti₀.₁O₂ on Ga₂AsSb", "family": "amorphous insulators on silicon, germanium and other cubic channels", "design": {"channel": "Ga2AsSb", "host": "Hf", "guest": "Ti", "share": 0.1, "nitrogen": 0}, "what": "one cell of amorphous Hf₀.₉Ti₀.₁O₂", "formula": "Hf30Ti3O66", "method": "Quenched from the melt with the learned potential PET-MAD, which also gave the vibrations, and relaxed with its cell in r²SCAN (our DFT code). The gap with vibrations is from one snapshot, so its difference from the gap at rest is noisy. A gap is at Γ. It passes over one filled level for every 20 anions, and up to as many empty ones that are spread over fewer than ten atoms. The optical permittivity is from r²SCAN in VASP.", "check_against_measurements": {"summary": "This method failed its check, against internal photoemission from one group on 12 channels and photoemission from seven groups on silicon. Between channels, a change in the insulator's conduction edge over the channel's valence edge was 0.68 eV off (root mean square), where 0.5 was allowed and predicting no change gives 0.70. A change of insulator was 0.69 eV off for electrons, against 0.64, and 0.87 for holes, against 0.92. Without silica, both were about twice as far off as predicting no change. Against internal photoemission, the conduction edges of insulators other than silica lay 0.5 eV too low on silicon, on average, and 0.5 eV too high on germanium. Barriers for holes were 0.7 eV too high on average, and Al₂O₃'s and HfO₂'s on silicon 0.9 to 2.3 eV too high. Nine of the alloy channels weren't compared, SiGe among them. The channel's gap, which the barrier for electrons subtracts, is unchecked, as are the density, the permittivity and the bonds.", "properties": {}}, "caveats": ["By our own rule, a cell is partly crystallised if its cations' strongest Bragg peak is over half a perfect crystal's. Glassy ones have 0.15 to 0.4 of it, and some lie between.", "The hybrid's gaps of these glasses can miss those of real films by about 2 eV either way. Silica's is 9.9 eV against a measured 8.9 (Afanas'ev and Stesmans, 2000)."], "quench_ps": 14.4, "partly_crystallised": false, "density_g_cm3": 8.82, "optical_permittivity_zz": 4.331, "gap_ev": {"r2scan": 3.794, "hse06": 5.05, "dielectric_dependent_pbe0": 5.632, "dielectric_dependent_pbe0_with_vibrations": 5.376}, "cations": {"Hf": {"anions_around": 6.433, "median_bond_angstrom": 2.114}, "Ti": {"anions_around": 6.0, "median_bond_angstrom": 1.958}}, "largest_force_left_ev_angstrom": 0.042, "structure_from_learned_potential": {"lattice_angstrom": [[10.696, 0.0, 0.0], [0.0, 10.696, 0.0], [0.0, 0.0, 10.696]], "sites_fractional": [["Hf", 0.3432, 0.931, 0.4754], ["O", 0.8658, 0.6416, 0.2363], ["O", 0.7987, 0.4471, 0.3647], ["O", 0.2132, 0.9338, 0.1271], ["Hf", 0.407, 0.5765, 0.2636], ["Hf", 0.0882, 0.095, 0.5492], ["Hf", 0.195, 0.7628, 0.0334], ["Hf", 0.8067, 0.0889, 0.3568], ["O", 0.3262, 0.1863, 0.1167], ["O", 0.0929, 0.5089, 0.4225], ["O", 0.8011, 0.6725, 0.9785], ["Hf", 0.6921, 0.3646, 0.2256], ["O", 0.9537, 0.5773, 0.7834], ["O", 0.6799, 0.0139, 0.4755], ["O", 0.2522, 0.6745, 0.1974], ["Hf", 0.3907, 0.3262, 0.9947], ["Hf", 0.4898, 0.1534, 0.3535], ["O", 0.901, 0.1904, 0.5034], ["Hf", 0.0842, 0.4788, 0.9053], ["O", 0.2649, 0.9201, 0.9005], ["O", 0.594, 0.5208, 0.2486], ["O", 0.0408, 0.4043, 0.2238], ["O", 0.1268, 0.2629, 0.4109], ["O", 0.0909, 0.7325, 0.6011], ["O", 0.3507, 0.2789, 0.3538], ["Hf", 0.4505, 0.6769, 0.5524], ["O", 0.536, 0.7138, 0.3512], ["O", 0.2176, 0.2227, 0.6174], ["Hf", 0.6866, 0.0199, 0.0634], ["Hf", 0.2635, 0.3766, 0.517], ["Hf", 0.3758, 0.1559, 0.6957], ["O", 0.5212, 0.9862, 0.9997], ["O", 0.7003, 0.2898, 0.727], ["O", 0.5155, 0.3503, 0.854], ["Hf", 0.0548, 0.6124, 0.2489], ["Hf", 0.9357, 0.8166, 0.5117], ["O", 0.0167, 0.9411, 0.6422], ["Hf", 0.0647, 0.9445, 0.2561], ["O", 0.4403, 0.098, 0.5205], ["O", 0.2831, 0.4622, 0.9022], ["Hf", 0.2044, 0.2921, 0.2268], ["O", 0.6144, 0.7952, 0.7963], ["O", 0.079, 0.5832, 0.0524], ["O", 0.0134, 0.0912, 0.9651], ["O", 0.6452, 0.068, 0.2428], ["Ti", 0.3376, 0.6119, 0.8293], ["Hf", 0.9479, 0.2526, 0.0664], ["O", 0.8124, 0.9236, 0.9589], ["O", 0.3903, 0.7074, 0.9633], ["O", 0.0245, 0.1409, 0.7354], ["O", 0.6649, 0.8407, 0.1696], ["O", 0.254, 0.9941, 0.6431], ["Hf", 0.9574, 0.3541, 0.3987], ["O", 0.8759, 0.9792, 0.2015], ["O", 0.5702, 0.318, 0.0787], ["Hf", 0.4595, 0.8753, 0.8685], ["Hf", 0.8387, 0.7858, 0.1121], ["O", 0.762, 0.8081, 0.3992], ["O", 0.1901, 0.0072, 0.3997], ["O", 0.3091, 0.754, 0.4636], ["O", 0.5058, 0.0177, 0.7466], ["O", 0.8068, 0.8136, 0.6639], ["O", 0.3167, 0.1813, 0.8778], ["O", 0.9588, 0.9904, 0.4191], ["O", 0.3749, 0.5215, 0.4354], ["O", 0.795, 0.0607, 0.7346], ["Hf", 0.2039, 0.0829, 0.0078], ["O", 0.6891, 0.5144, 0.8099], ["Hf", 0.7804, 0.6745, 0.8025], ["Hf", 0.0305, 0.5577, 0.6084], ["O", 0.9186, 0.3401, 0.8742], ["Hf", 0.7243, 0.618, 0.3865], ["O", 0.7687, 0.1767, 0.9942], ["Hf", 0.7005, 0.3473, 0.9253], ["O", 0.0297, 0.795, 0.1273], ["O", 0.62, 0.561, 0.5408], ["O", 0.8789, 0.6316, 0.5104], ["Hf", 0.88, 0.2484, 0.6985], ["O", 0.8073, 0.4001, 0.0769], ["O", 0.3369, 0.4327, 0.1579], ["Hf", 0.1642, 0.8431, 0.7335], ["O", 0.8618, 0.2403, 0.2532], ["O", 0.4299, 0.3231, 0.6122], ["O", 0.0318, 0.8616, 0.8669], ["O", 0.1936, 0.48, 0.6612], ["O", 0.3521, 0.7665, 0.7178], ["O", 0.5273, 0.8495, 0.5437], ["O", 0.0481, 0.7766, 0.3562], ["Hf", 0.6634, 0.9416, 0.6563], ["O", 0.0911, 0.1417, 0.1797], ["O", 0.9418, 0.3915, 0.592], ["Hf", 0.5779, 0.4253, 0.6734], ["O", 0.1231, 0.3177, 0.0143], ["O", 0.4478, 0.5584, 0.7073], ["Ti", 0.6079, 0.8764, 0.3369], ["O", 0.1748, 0.6714, 0.8511], ["O", 0.45, 0.9626, 0.3207], ["Ti", 0.935, 0.9985, 0.8356], ["O", 0.6358, 0.2611, 0.3756]]}, "structure_after_r2scan": {"lattice_angstrom": [[10.492, 0.005, -0.138], [0.005, 11.079, 0.47], [-0.138, 0.47, 10.638]], "sites_fractional": [["Hf", 0.3454, 0.9372, 0.4871], ["O", 0.8736, 0.6434, 0.2489], ["O", 0.7888, 0.4466, 0.3683], ["O", 0.2201, 0.9355, 0.1424], ["Hf", 0.4114, 0.5751, 0.236], ["Hf", 0.0838, 0.0955, 0.5453], ["Hf", 0.1726, 0.7884, 0.0382], ["Hf", 0.8004, 0.1063, 0.3484], ["O", 0.3423, 0.1909, 0.1285], ["O", 0.0809, 0.5165, 0.4377], ["O", 0.7853, 0.6561, 0.9685], ["Hf", 0.704, 0.3818, 0.2089], ["O", 0.9615, 0.5549, 0.8059], ["O", 0.6884, 0.0063, 0.4774], ["O", 0.2497, 0.6802, 0.1926], ["Hf", 0.3933, 0.3306, 0.9894], ["Hf", 0.4733, 0.1546, 0.3279], ["O", 0.8976, 0.1916, 0.4978], ["Hf", 0.0876, 0.5092, 0.9457], ["O", 0.2729, 0.9152, 0.9132], ["O", 0.6019, 0.5352, 0.2322], ["O", 0.0694, 0.4392, 0.2385], ["O", 0.1208, 0.2634, 0.4051], ["O", 0.08, 0.7187, 0.6301], ["O", 0.349, 0.2884, 0.3501], ["Hf", 0.4434, 0.6722, 0.5259], ["O", 0.5299, 0.7179, 0.343], ["O", 0.215, 0.2168, 0.613], ["Hf", 0.6944, 0.002, 0.0712], ["Hf", 0.261, 0.3761, 0.5109], ["Hf", 0.3779, 0.149, 0.6908], ["O", 0.5251, 0.9689, 0.0043], ["O", 0.6832, 0.283, 0.7112], ["O", 0.5101, 0.3564, 0.8465], ["Hf", 0.0673, 0.628, 0.2711], ["Hf", 0.9362, 0.812, 0.5159], ["O", 0.0221, 0.9335, 0.6374], ["Hf", 0.0596, 0.9613, 0.2597], ["O", 0.4403, 0.1054, 0.5101], ["O", 0.2803, 0.4692, 0.9054], ["Hf", 0.1966, 0.3031, 0.2218], ["O", 0.6195, 0.7876, 0.7963], ["O", 0.0464, 0.6276, 0.066], ["O", 0.0332, 0.0797, 0.9638], ["O", 0.6416, 0.0388, 0.248], ["Ti", 0.3545, 0.6181, 0.8382], ["Hf", 0.9373, 0.2175, 0.061], ["O", 0.8229, 0.9211, 0.9638], ["O", 0.4322, 0.6853, 0.9683], ["O", 0.019, 0.1264, 0.7284], ["O", 0.6959, 0.8304, 0.1735], ["O", 0.2565, 0.9948, 0.6493], ["Hf", 0.9578, 0.3655, 0.4002], ["O", 0.8841, 0.0432, 0.1848], ["O", 0.5705, 0.3402, 0.0737], ["Hf", 0.467, 0.8631, 0.8771], ["Hf", 0.8431, 0.7604, 0.092], ["O", 0.7587, 0.8025, 0.4086], ["O", 0.1864, 0.0142, 0.4047], ["O", 0.292, 0.7681, 0.4832], ["O", 0.5058, 0.0041, 0.7419], ["O", 0.8124, 0.8113, 0.6682], ["O", 0.3277, 0.1804, 0.8793], ["O", 0.9473, 0.9915, 0.4146], ["O", 0.3653, 0.5302, 0.4132], ["O", 0.7912, 0.0491, 0.7375], ["Hf", 0.2253, 0.0807, 0.0186], ["O", 0.6957, 0.5023, 0.7911], ["Hf", 0.7737, 0.6622, 0.7913], ["Hf", 0.0292, 0.5429, 0.6231], ["O", 0.8885, 0.2861, 0.867], ["Hf", 0.7226, 0.6202, 0.3808], ["O", 0.742, 0.1712, 0.0123], ["Hf", 0.7017, 0.3385, 0.9153], ["O", 0.0169, 0.8291, 0.1354], ["O", 0.6138, 0.5559, 0.5281], ["O", 0.8725, 0.6284, 0.5266], ["Hf", 0.8646, 0.2346, 0.6909], ["O", 0.8172, 0.3958, 0.0552], ["O", 0.336, 0.4381, 0.1464], ["Hf", 0.1673, 0.8355, 0.737], ["O", 0.8765, 0.2633, 0.2512], ["O", 0.4264, 0.3203, 0.6061], ["O", 0.0394, 0.8542, 0.8765], ["O", 0.2008, 0.4685, 0.649], ["O", 0.355, 0.7728, 0.736], ["O", 0.5301, 0.8407, 0.5353], ["O", 0.0507, 0.7859, 0.3665], ["Hf", 0.6649, 0.9341, 0.6576], ["O", 0.1062, 0.1441, 0.1757], ["O", 0.9394, 0.3828, 0.5962], ["Hf", 0.567, 0.4267, 0.6662], ["O", 0.099, 0.3339, 0.0282], ["O", 0.442, 0.5664, 0.6965], ["Ti", 0.6084, 0.8813, 0.3507], ["O", 0.1878, 0.6755, 0.8767], ["O", 0.439, 0.9692, 0.3252], ["Ti", 0.9437, 0.9937, 0.8353], ["O", 0.639, 0.2434, 0.3322]]}, "run_times": ["r²SCAN and HSE06 on the channel's crystal in our DFT code (8 atoms): 91 s on 16 vCPUs (AMD EPYC).", "melt, quench and vibrations of the glass with PET-MAD, 6 runs (99 atoms): 1,401 to 1,451 s each on 4 vCPUs (AMD EPYC).", "r²SCAN relaxation of the glass in our DFT code, 6 runs (99 atoms): 182 to 562 s each on 16 vCPUs (AMD EPYC).", "levels of the glass in our DFT code, once with HSE06 and twice with dielectric-dependent PBE0, 6 runs (99 atoms): 435 to 839 s each on 16 vCPUs (AMD EPYC, Intel Xeon).", "melt and quench of the insulator on the channel with PET-MAD, 10 runs (241 atoms): 654 to 1,699 s each on 16 vCPUs (AMD EPYC, Intel Xeon).", "r²SCAN relaxation of the stack in our DFT code, 10 runs (241 atoms): 310 to 653 s each on 16 vCPUs (AMD EPYC, Intel Xeon)."]}